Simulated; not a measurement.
{"title": "HBr turning OH into H₂O, on bare wurtzite ZnO(10-10) (after 1 HBr)", "sort": "an anion's removal by an acid", "process": "chemical etching, by neutral molecules or atoms in a vacuum, with no ions, light or solvent", "equation": "*Zn + *OH + HBr(g) → *Zn–Br + H₂O(g)", "notation": "A star marks an atom that is bound to the rest of the solid, a dot a dangling bond, and (g) one molecule or atom in the gas. A cation is written with every halogen that touches it, shared ones included, and without its other anions, so that isn't its valence.", "surface": "bare wurtzite ZnO(10-10). The surface had already been through *Zn + *O + HBr(g) → *Zn–Br + *O–H. Each earlier step gave the lowest such product that a search found, whatever its barrier.", "molecules": ["HBr, hydrogen bromide"], "series": [{"series": "A molecule parts over two of the surface's atoms (the etchant: HBr; the proton's relay: none; the earlier steps: 1 × HBr on one anion; the atoms to which its halves are drawn: a cation and OH)", "what_changes": "the surface and its site", "here": "bare wurtzite ZnO(10-10); Zn and OH"}, {"series": "A molecule parts over two of the surface's atoms (the etchant: HX; the proton's relay: none; the surface: bare wurtzite ZnO(10-10); the earlier steps: 1 × HX on one O; the atoms to which its halves are drawn: Zn and OH)", "what_changes": "the halogen X", "here": "Br"}], "method": {"slab": "The slab was cut from the bulk crystal, with 4 bilayers, of which the lowest 2 are held. Its back is bare and relaxed. For this record DFT relaxed all but the 64 held atoms of the slab's 130 (Zn₆₄HO₆₄Br), in a periodic cell of 12.90 by 10.39 Å at 90° (1.34 nm²) that is 25 Å high. The cell's sides and the held atoms' places were set beforehand, with our DFT code, another plane-wave PAW code.", "dft": "Plane-wave PAW DFT in VASP 6.6.1, with a cutoff of 500 eV, the Γ point alone, Gaussian smearing of 0.01 eV and a dipole correction. Each gas is one molecule in a box, at the same cutoff. The PAW datasets are VASP's Br_GW, H_GW, O_GW_new and Zn_GW, whose projectors are applied in real space on slabs. Structures were converged on r²SCAN+rVV10's own forces, to 0.03 eV/Å unless a doubt says otherwise, by our optimiser, in which a learned potential only chooses the next point. Each energy is then a single point from a fresh start, with its total moment held at a whole number. Where a closed shell on a slab had orbitals that polarise easily, or a narrow gap, a start with opposed moments was tried too, and a triplet if that won, if the gap was narrow or, in r²SCAN+rVV10, if one atom had filled and empty levels close together. A molecule with a small gap was tried at other total moments. Other methods began from r²SCAN+rVV10's moments, and on a slab kept an open shell's total. The lowest state is given, and that search can miss a lower one. The values in HSE06-D3(BJ), rev-vdW-DF2 and RPBE are such single points on r²SCAN+rVV10's structures, and not those methods' own minima or saddles. RPBE has no dispersion term, so can put a state that dispersion binds, as it does a large adsorbed molecule, far too high. Short launches in RPBE start each run, seed its spins, and print the charges of r²SCAN+rVV10's orbitals, which they then hold still. Their energies and forces, of which VASP can warn, aren't used. HSE06's exact exchange is on VASP's coarser grid (PRECFOCK = Fast), which by an estimate puts about 1% of such cases off by 0.02 to 0.05 eV, or over 10% of a small value.", "search": "Paths were searched with the potential PET-MAD (PET-MAD-S 1.6, learned from r²SCAN without spin), with D3(BJ) added. From 5 choices of reacting atoms it relaxed 240 poses with the bonds half made, tried to climb from 7 of them to saddles, and drove the bonds from 78 other starts, and found 0 paths. The choices were of these sorts: over two bonded atoms; over two atoms that aren't bonded. A path, or another reaction altogether, may exist. Beside those counts, a second search from 26 new starts, with another learned potential, offered DFT no further path. The lowest product was also sought by a second search, from new starts.", "zero_point_terms": "They are harmonic, from the vibrations of 16 atoms at and around the reacting bonds, with all the others held. DFT's are from central differences of 0.03 Å, which soften the turning of an X–H, so that a free H₂'s or HF's reads up to about 200i cm⁻¹. "}, "known_errors": ["This sort of step hasn't been checked against measurements. Where 17 saddles from the same search were set against experiments, mostly for small molecules on silicon and metals, r²SCAN+rVV10's energy from the gas was off by 0.38 eV on average (70% of their mean size), and too low in 16. These checks, and any counts of repeated searches, are from calculations in our DFT code, another code. The quickest 26 of 28 steps that were searched afresh in both codes had the same sort of outcome, though in one a search found only a part of the path. Their r²SCAN+rVV10 barriers and other energies differed by a mean 0.018 eV (under 2%), and by at most 0.05 eV but for two reaction energies (0.13 and 0.28 eV), whose searches probably found different products. The other 2 weren't compared.", "In a random 44 steps with a whole barrier, a harder search from another seed moved that by a mean 0.04 eV (3%), and lowered no highest saddle by over 0.05 eV, but in two it found only a barrier 0.3 or 0.5 eV (5 or 48%) higher. Of eight with a partial or stray path, it lowered one by 1.05 eV (75% of those barriers' mean). Of 11 with no barrier, it gave a saddle in one. ", "Energies are electronic ones, extrapolated to no smearing, with no zero-point, thermal or entropy terms and no spin–orbit coupling. They hold for this slab and coverage, and the slab's size wasn't varied for this case.", "A surface that earlier steps prepared may not be in its lowest form. "], "reacting_bonds": {"mechanism_searched": "The molecule's Br goes to Zn. Its H goes to OH, which leaves as H₂O.", "where_the_product's_search_began": "over two bonded atoms", "bonds_to_form": ["Zn99–Br131", "O121–H132"], "bonds_to_break": ["Br131–H132"], "bonds_free_to_break_or_stay": ["O121–Zn97", "O121–Zn99", "O121–Zn113"]}, "outcome": "No path for this step was found, so the barrier is unknown. The search ended thus: “The search with the potential found no path.” The product is the lowest that a separate search with the potential found, relaxed by DFT.", "values": [{"quantity": "barrier", "definition": "No path was found.", "eV": null}, {"quantity": "reaction energy", "definition": "The energy of the products apart less that of the reactants apart. It's negative where the step releases energy.", "eV": {"r²SCAN+rVV10": -0.35, "HSE06-D3(BJ)": -0.56, "rev-vdW-DF2": -0.35, "RPBE": -0.23}, "agreement": "The slab's 3 methods with dispersion agree on the sign, and span 0.21 eV, or 60% of r²SCAN+rVV10's value. RPBE, without dispersion, has the same sign as r²SCAN+rVV10.", "zero_point_term_to_add_eV": {"r²SCAN+rVV10": 0.04}}], "states": {"about": "All of these are r²SCAN+rVV10's, unless a key names another method. An atom's number is its place in the cell, and a bonded neighbour is any atom within about 1.3 times the sum of the covalent radii, which at a saddle can be a mere contact. Stiff vibrations are the harmonic ones above 1300 cm⁻¹, of the atoms around the reacting bonds alone. A slab's gap and edges are those of the whole thin slab at its k-points, surface states and underside included, so they aren't the material's own. Where a molecule has no bound empty level, its LUMO is a state of its box. The dipole is the whole cell's, and is positive where its positive end is on top. Bader's charges are from VASP's smooth valence density, in basins that critic2 found, and in tests lay up to 0.23 e from those of our DFT code (about 6% of Si's, and 10% of H's). ", "in_order": [{"state": "the surface before the step", "is": "a minimum", "lengths_Å": {"O121–Zn97": 2.04, "O121–Zn99": 2.02, "O121–Zn113": 2.08}, "stiff_vibrations_per_cm": [3742], "bonded_neighbours_Å": {"Zn97": "O127 1.87, O89 1.96, O106 1.97, O121 2.04", "Zn99": "O123 1.89, O108 1.96, O91 1.97, O121 2.02", "Zn113": "O107 1.94, O105 1.95, O121 2.08, Br129 2.43", "O121": "H130 0.97, Zn99 2.02, Zn97 2.04, Zn113 2.08"}, "bader_charges_e": {"Zn97": 1.27, "Zn99": 1.28, "Zn113": 1.22, "O121": -1.31}, "gap_eV": {"r²SCAN+rVV10": 1.26, "HSE06-D3(BJ)": 2.54}, "band_edges_from_the_vacuum_eV": {"r²SCAN+rVV10": {"highest_filled": -6.03, "lowest_empty": -4.77}, "HSE06-D3(BJ)": {"highest_filled": -6.87, "lowest_empty": -4.34}}, "dipole_e_Å": -0.09}, {"state": "the arriving gas", "is": "a molecule of HBr", "lengths_Å": {"Br131–H132": 1.42}, "stiff_vibrations_per_cm": [2650], "bonded_neighbours_Å": {"Br131": "H132 1.42", "H132": "Br131 1.42"}, "bader_charges_e": {"Br131": -0.13, "H132": 0.13}, "homo_lumo_gap_eV": {"r²SCAN+rVV10": 6.77, "HSE06-D3(BJ)": 7.31}}, {"state": "the surface after the step", "is": "a minimum", "lengths_Å": {"Zn99–Br131": 2.46}, "bonded_neighbours_Å": {"Zn97": "O127 1.86, O89 1.96, O106 1.97, Br131 2.51", "Zn99": "O123 1.89, O108 1.95, O91 1.96, Br131 2.46", "Zn113": "O105 1.95, O107 1.95, Br129 2.45, Br131 2.64", "Br131": "Zn99 2.46, Zn97 2.51, Zn113 2.64"}, "bader_charges_e": {"Zn97": 1.21, "Zn99": 1.21, "Zn113": 1.19, "Br131": -0.54}, "gap_eV": {"r²SCAN+rVV10": 1.27, "HSE06-D3(BJ)": 2.55}, "band_edges_from_the_vacuum_eV": {"r²SCAN+rVV10": {"highest_filled": -6.18, "lowest_empty": -4.91}, "HSE06-D3(BJ)": {"highest_filled": -7.03, "lowest_empty": -4.49}}, "dipole_e_Å": -0.21, "other_bonds_since_the_reactants": "Zn97–Br131 and Zn113–Br131 formed"}, {"state": "the leaving gas", "is": "a molecule of H₂O", "lengths_Å": {"O121–H132": 0.96}, "stiff_vibrations_per_cm": [1638, 3781, 3885], "bonded_neighbours_Å": {"O121": "H130 0.96, H132 0.96", "H132": "O121 0.96"}, "bader_charges_e": {"O121": -1.25, "H132": 0.62}, "homo_lumo_gap_eV": {"r²SCAN+rVV10": 7.2, "HSE06-D3(BJ)": 7.96}}]}, "structures": {"about": "Positions in Å of the reacting groups and the atoms that hold them, with the vacuum along +z. The minima and saddles are r²SCAN+rVV10's. The slab is periodic in its plane, so two bonded atoms may be printed a cell apart.", "the surface before the step": "O89 12.92 4.55 12.50; O91 16.13 4.54 12.56; Zn97 12.82 5.12 14.37; Zn99 16.21 5.18 14.43; O105 12.90 1.96 14.24; O106 12.94 7.09 14.35; O107 16.08 2.00 14.45; O108 16.12 7.14 14.37; Zn113 14.42 2.43 15.36; O121 14.52 4.50 15.30; O123 17.73 4.57 15.37; O127 11.31 4.56 15.34; Br129 13.04 2.22 17.34; H130 14.45 4.75 16.23", "the surface after the step": "O89 12.93 4.56 12.54; O91 16.12 4.54 12.59; Zn97 12.77 5.13 14.40; Zn99 16.27 5.23 14.42; O105 12.89 1.94 14.26; O106 12.93 7.09 14.34; O107 16.03 1.97 14.50; O108 16.12 7.18 14.35; Zn113 14.37 2.12 15.52; O123 17.78 4.55 15.32; O127 11.28 4.49 15.32; Br129 12.77 1.79 17.35; Br131 14.56 4.69 16.11"}, "run_times": ["search for the lowest product with the learned potential PET-MAD and D3(BJ), 2 runs (130 to 132 atoms): 307 to 343 s each on 16 vCPUs (AMD EPYC).", "r²SCAN+rVV10 relaxation in VASP, with the learned potential PET-MAD choosing the steps, 9 runs (128 to 130 atoms): 718 to 1,259 s each on 32 vCPUs (AMD EPYC, Intel Xeon).", "r²SCAN+rVV10 single point in VASP, after a rough start in RPBE, 9 runs (128 to 130 atoms): 552 to 864 s each on 32 vCPUs (AMD EPYC, Intel Xeon).", "r²SCAN+rVV10 relaxation of a molecule in VASP, with the learned potential PET-MAD choosing the steps, 2 runs (2 to 3 atoms): 61 to 95 s each on 8 vCPUs (AMD EPYC).", "r²SCAN+rVV10 single point of a molecule in VASP, after a rough start in RPBE, 2 runs (2 to 3 atoms): 95 to 115 s each on 8 vCPUs (AMD EPYC).", "relaxations with the learned potential PET-MAD and D3(BJ), 2 runs (129 to 130 atoms): 73 to 102 s each on 8 vCPUs (Intel Xeon).", "search for the step's paths with the learned potential PET-MAD and D3(BJ), 2 runs (132 atoms): 3,912 to 7,761 s each on 16 vCPUs (AMD EPYC).", "starts for a second search with the learned potential PET-MAD and D3(BJ), 2 runs (132 atoms): 148 to 232 s each on 8 vCPUs (AMD EPYC, Intel Xeon).", "searches for saddles and their ends with a learned potential, and not DFT, 2 runs (132 atoms): 47 to 54 s each on one shared H100.", "first guesses at the step's saddles with the learned potential PET-MAD and D3(BJ) (132 atoms): 351 s on 16 vCPUs (AMD EPYC).", "relaxations with a learned potential, and not DFT (129 atoms): 15 s on one shared H100.", "checks of the proposed structures with the learned potential PET-MAD and D3(BJ) (132 atoms): 33 s on 8 vCPUs (Intel Xeon).", "rev-vdW-DF2 single point of a molecule in VASP, after a rough start in RPBE, 2 runs (2 to 3 atoms): 32 to 36 s each on 8 vCPUs (AMD EPYC).", "RPBE single point of a molecule in VASP, after a rough start in RPBE, 2 runs (2 to 3 atoms): 15 to 21 s each on 8 vCPUs (AMD EPYC).", "HSE06-D3(BJ) single point of a molecule in VASP, after a rough start in RPBE, 2 runs (2 to 3 atoms): 23 to 31 s each on 8 vCPUs (AMD EPYC).", "rev-vdW-DF2 single point in VASP, after a rough start in RPBE, 2 runs (129 to 130 atoms): 947 to 990 s each on 16 vCPUs (AMD EPYC, Intel Xeon).", "RPBE single point in VASP, after a rough start in RPBE, 2 runs (129 to 130 atoms): 703 to 827 s each on 16 vCPUs (AMD EPYC).", "HSE06-D3(BJ) single point in VASP, after a rough start in RPBE, 2 runs (129 to 130 atoms): 1,219 to 1,700 s each on 32 vCPUs (AMD EPYC).", "r²SCAN+rVV10 force constants by finite differences in VASP, 2 runs (129 to 130 atoms): 15,719 to 21,702 s each on 32 vCPUs (AMD EPYC).", "r²SCAN+rVV10 force constants by finite differences in VASP, 2 runs (2 to 3 atoms): 238 to 454 s each on 8 vCPUs (AMD EPYC)."]}